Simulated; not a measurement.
{"formula": "Ni31Si12", "space_group": "P321", "property": "orbital make-up of the electronic states", "method": {"name": "r²SCAN, with Löwdin's projections of the states", "program": "our DFT code", "known_error": "In our tests on 61 crystals, our DFT code and VASP agreed within 0.05 eV on a centre and 1 point on a share nine times in ten, but another choice of orbitals often changes a share by 10 to 60% of itself, and typically moves a centre by 0.1 eV, or by 0.3 for an early metal's d and 0.7 for a metal's p."}, "notes": ["Our DFT code projects the states on free atoms' orbitals, made orthogonal by Löwdin's method, and our own script averages over energy, so counts and shares are approximate.", "A shell's centre is the mean energy of the middle 80% of its filled states, over all its element's atoms, and its marks are the means around their 10% and 90% points. Its count includes its share of the bonds, so a formally empty shell has one too.", "Energies are from the Fermi level, and states are counted down to −12 eV, or −17 for Si 3p. A shell may have gaps between its marks, so its centre is a mean and needn't be a level. Weight in a distant band can pull a mark far out, and the centre too.", "Densities of states are of both spins, and are converged to about 5%, except beside narrow peaks and in dips. Those at the Fermi level are averaged over about 0.1 eV, so beside a steep edge they take in its tail.", "The rest of the states lies in shells that aren't named, such as most elements' outer s, or in no orbital, as between the atoms. Most metals' empty p shells aren't projected on, so their neighbours' counts and shares take in part of that weight."], "structure": {"cell": {"a": 6.596, "c": 12.156}, "sites": [["Ni", "1a", 0, 0, 0], ["Ni", "2c", 0, 0, 0.4028], ["Ni", "2d", "1/3", "2/3", 0.0669], ["Ni", "2d", "1/3", "2/3", 0.573], ["Ni", "6g", 0.0335, 0.3577, 0.1949], ["Ni", "6g", 0.0364, 0.7022, 0.6979], ["Ni", "6g", 0.0604, 0.6921, 0.9036], ["Ni", "6g", 0.0792, 0.4127, 0.4047], ["Si", "2c", 0, 0, 0.207], ["Si", "2d", "1/3", "2/3", 0.2734], ["Si", "2d", "1/3", "2/3", 0.7748], ["Si", "3e", 0.3509, 0, 0], ["Si", "3f", 0.682, 0, 0.5]], "relaxed_in": "r²SCAN", "starting_structure": "a measured one from the Crystallography Open Database"}, "values": {"filled_shells": {"Ni 3d": {"electrons_per_atom": 8.9, "centre_eV": -2.17, "lower_mark_eV": -4.3, "upper_mark_eV": -0.7}, "Si 3p": {"electrons_per_atom": 3.1, "centre_eV": -4.86, "lower_mark_eV": -7.2, "upper_mark_eV": -1.9}}, "states_at_the_fermi_level_per_eV_per_atom": 0.57, "mean_states_per_eV_per_atom_in_ranges_from_the_fermi_level": {"−1.5 to 0 eV": 1.55, "−0.3 to 0 eV": 0.7, "0 to 0.3 eV": 0.54, "0 to 1.5 eV": 0.34}, "shares_at_the_fermi_level_percent": {"Ni 3d": 76, "Si 3p": 14, "the rest": 10}, "states_at_the_fermi_level_per_eV_per_atom_of_its_element": {"Ni 3d": 0.6, "Si 3p": 0.28}}, "ground_state": {"method": "r²SCAN", "program": "our DFT code", "energy_above_hull_meV_per_atom": 2, "magnetic_order": "none"}, "notes_on_the_results": {"notes": ["Within 1.5 eV of the Fermi level the density of states, per eV and atom and averaged over about 0.1 eV, is highest (2.37) at −1.35 eV. Within 1.5 eV of the Fermi level it is lowest (0.20) at +1.40 eV."]}, "run_times": {"this_property": ["Our DFT code, r²SCAN single point with density of states (43 atoms, 108 k-points, 864-point k-mesh for the density of states): 6.1 min on 16 vCPUs (AMD EPYC)."]}}